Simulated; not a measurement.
{"formula": "FeSO3·3H2O", "space_group": "P2_1/c", "property": "relaxed structure and formation energy", "method": {"name": "r²SCAN+U+rVV10 (U = 2.5 eV on Fe)", "program": "dft", "known_error": "On oxides and halides with a U in our tests, it missed measured formation enthalpies by 0.03 eV per atom and volumes by 2% on average."}, "notes": ["A learned potential took the relaxation's first steps, and DFT finished it. No distortion of lower symmetry was looked for, except any that an order of spins or orbitals brings, so the crystal may be unstable against one.", "The hull is built from a list of measured and predicted phases of these elements, in the same method. Most of those were relaxed by a learned potential and then loosely by DFT, which in a few left the potential's cell as it was.", "The energies of the metals with a U, and of O₂, F₂ and Cl₂, each have a shift that is fitted to measured formation enthalpies.", "The formation energy leaves out zero-point energy, which matters with so much hydrogen.", "A label such as H1 counts that element's sites, in the structure's order.", "The formation energy is relative to Fe's fitted energy, H₂ molecules, orthorhombic S₈ and O₂'s fitted energy.", "Our list of phases has no other structure of this formula, so none was compared.", "In our tests on oxides, the gap in r²SCAN with a U missed measured ones by 0.5 eV on average, and was about as often too wide as too narrow.", "r²SCAN+U+rVV10 can choose the wrong magnetic order, or give one to a crystal that really has none."], "caution": "Some of these results are doubtful; see the notes after them.", "values": {"formation_energy_eV_per_atom": -1.221, "energy_above_hull_meV_per_atom": 33, "band_gap_eV": 3.51, "gap_is_direct": false, "least_direct_gap_eV": 3.52, "density_g_per_cm3": 2.52, "volume_Å3_per_atom": 8.95, "magnetic_order": "antiferromagnetic", "kind_of_order_is_decided_in_this_method": true, "net_moment_μB_per_formula_unit": 0.0, "dimensions_of_bonding": 2, "is_polar": false, "nearest_neighbours_Å": {"H–O": 0.97, "S–O": 1.52, "Fe–O": 2.05}, "neighbours": {"Fe": "6 O at 2.05 to 2.22 Å [FeO₆ octahedron, angles 79 to 102°]", "H1, H2 and H5": "1 O at 0.97 to 0.98 Å, facing 1 O at 1.76 to 1.94 Å (O–H···O 137 to 173°)", "H3, H4 and H6": "1 O at 0.99 Å, facing 1 O at 1.68 to 1.74 Å (O–H···O 167 to 177°)", "S": "3 O (1 at 1.52, 1 at 1.54 and 1 at 1.55 Å)", "O1": "1 S at 1.52 Å and 1 Fe at 2.05 Å (S–O–Fe 129°)", "O2": "1 S at 1.55 Å and 2 Fe at 2.15 and 2.16 Å", "O3, O5 and O6": "2 H at 0.97 to 0.99 Å (105 to 109° apart) and 1 Fe at 2.11 to 2.22 Å", "O4": "1 S at 1.54 Å"}, "shortest_distances_of_other_pairs_Å": {"Fe–Fe": 3.33}, "lowest_mixture_of_other_formulas": [{"formula": "FeSO4·7H2O", "space_group": "P2_1/c", "share_of_atoms": 0.723, "formation_energy_eV_per_atom": -1.216}, {"formula": "FeSO4·H2O", "space_group": "C2/c", "share_of_atoms": 0.241, "formation_energy_eV_per_atom": -1.474}, {"formula": "FeS", "space_group": "Pnma", "share_of_atoms": 0.036, "formation_energy_eV_per_atom": -0.53, "structure_is_from": "the Materials Project"}], "energy_above_that_mixture_meV_per_atom": 33}, "measured": ["Measured: density 2.55 g/cm³."], "structure": {"cell": {"a": 7.226, "b": 7.898, "c": 9.065, "beta": 104.44}, "sites": [["Fe", "4e", 0.1602, 0.1439, 0.4799], ["H", "4e", 0.1462, 0.0665, 0.1196], ["H", "4e", 0.2423, -0.001, 0.9904], ["H", "4e", 0.3233, 0.5129, 0.2585], ["H", "4e", 0.3874, 0.1772, 0.7574], ["H", "4e", 0.4864, 0.0724, 0.3669], ["H", "4e", 0.4757, 0.7275, 0.0184], ["S", "4e", 0.1539, 0.7084, 0.8105], ["O", "4e", 0.0184, 0.1797, 0.2567], ["O", "4e", 0.1032, 0.6222, 0.9492], ["O", "4e", 0.2117, 0.1003, 0.0428], ["O", "4e", 0.3121, 0.6654, 0.3849], ["O", "4e", 0.3528, 0.077, 0.6911], ["O", "4e", 0.4253, 0.1707, 0.4008]], "relaxed_in": "r²SCAN+U+rVV10 (U = 2.5 eV on Fe)", "before_relaxation": {"source": "a calculated one from the Materials Project", "space_group": "P2_1/c", "cell": {"a": 7.423, "b": 8.035, "c": 9.32, "beta": 104.26}, "sites": [["Fe", "4e", 0.1569, 0.1423, 0.478], ["H", "4e", 0.15, 0.0776, 0.1228], ["H", "4e", 0.2357, 0.005, 0.9917], ["H", "4e", 0.3183, 0.5152, 0.2531], ["H", "4e", 0.3812, 0.1716, 0.752], ["H", "4e", 0.4805, 0.0774, 0.3688], ["H", "4e", 0.4832, 0.7311, 0.02], ["S", "4e", 0.1523, 0.7089, 0.8119], ["O", "4e", 0.0198, 0.1855, 0.2574], ["O", "4e", 0.0987, 0.6197, 0.9455], ["O", "4e", 0.2155, 0.1069, 0.0463], ["O", "4e", 0.3018, 0.6628, 0.3868], ["O", "4e", 0.3515, 0.0722, 0.6871], ["O", "4e", 0.4196, 0.1756, 0.4008]]}}, "notes_on_the_results": {"notes": ["Two compounds that might be among its lowest competing phases, Fe₇S₈ (from the Materials Project, space group C2/c, with 30 atoms in its primitive cell) and Fe₇S₈ (from the Materials Project, space group P3_121, with 45 atoms in its primitive cell), went uncalculated, so the energy above the hull may be too low.", "The strongest bonds, judged by their lengths, form layers, and the shortest contact between those is H–O at 1.69 Å. Between atoms other than H it is O–O at 2.69 Å.", "The relaxed crystal is itself among the listed phases, one from the Materials Project, and the Materials Project or the COD lists a sample in its space group.", "Occupations of the d shells' natural orbitals, out of 1 for each spin, with U = 2.5 eV on Fe: Fe, majority 1.00 × 3, 0.99 × 2 and minority 0.99, 0.11, 0.08, 0.03, 0.02.", "The electrons with a U may settle in several states, and this is the lowest that a search found in this cell.", "The band gap is indirect, from the zone-boundary point k = (0.5, 0, 0) to the zone-boundary point k = (0, 0.5, 0.5). The least direct gap lies at the zone-boundary point k = (0.5, 0, 0). Here k is in the reciprocal axes of the conventional cell."]}, "run_times": {"relaxation_and_ground_state": ["The learned potential PET-OMat, first guess at the structure, which DFT may not use (56 atoms): 18 s on 4 vCPUs (AMD EPYC).", "r²SCAN+U+rVV10 single point, 21 runs: from 11 s (56 atoms, 12 k-points, spin-polarised, light settings) to 4.1 min (56 atoms, 24 k-points, spin-polarised) on 16 vCPUs, summing to 21 min.", "r²SCAN+U+rVV10 search for the lowest filling of the orbitals, 2 runs (56 atoms, 6 k-points, spin-polarised, light settings): 24 s to 1.7 min each on 16 vCPUs.", "r²SCAN+U+rVV10 relaxation, 5 runs (56 atoms, spin-polarised): from 3.5 min (80 k-points, 2 steps) to 12 min (24 k-points, 15 steps) on 16 vCPUs, summing to 38 min.", "r²SCAN+U+rVV10 single point with band energies, 2 runs (56 atoms, 80 k-points, spin-polarised): 2.0 min (bands at 67 k-points) and 2.4 min (bands at 107 k-points) on 16 vCPUs (AMD EPYC).", "Together these used 17 vCPU-hours."]}}